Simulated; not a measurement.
{"formula": "Ag6GeO4(SeO4)", "space_group": "I4_1/amd", "property": "electric field gradients and quadrupole couplings", "method": {"name": "r²SCAN", "program": "dft", "known_error": "In our tests on 74 crystals, 83 quadrupole couplings of various elements lay typically 10% from the measured ones, and within 25% four times in five, though small ones can be far off."}, "notes": ["The gradients are for atoms at rest. Vzz is the tensor's principal value of largest size. A coupling is the size of eQVzz/h, for the isotope's tabulated quadrupole moment Q (Stone, IAEA, INDC(NDS)-0833, 2021). A site's number counts its element's sites in the structure's order.", "The remaining notes are on the crystal's structure and ground state.", "r²SCAN puts Cu's and Ag's filled d levels too high, so such a compound's gap is typically 0.8 to 1.5 eV too narrow, and can close."], "caution": "Some of these results are doubtful; see the notes after them.", "structure": {"origin_choice": 2, "cell": {"a": 7.08, "c": 18.338}, "sites": [["Ag", "8e", 0, 0.25, 0.1104], ["Ag", "16f", 0.2047, 0, 0], ["Ge", "4a", 0, 0.75, 0.125], ["Se", "4b", 0, 0.25, 0.375], ["O", "16h", 0, 0.0455, 0.8201], ["O", "16h", 0, 0.0582, 0.4262]], "relaxed_in": "r²SCAN", "starting_structure": "a guess, made by putting other elements into another crystal's structure, and relaxing or resizing it with learned potentials"}, "values": {"sites": {"Ag1": {"Vzz_1e21_V_per_m2": 4.38, "asymmetry": 0.6}, "Ag2": {"Vzz_1e21_V_per_m2": -11.4, "asymmetry": 0.96}, "Ge": {"Vzz_1e21_V_per_m2": 0.04}, "Se": {"Vzz_1e21_V_per_m2": 0.87, "asymmetry": 0.0}, "O1": {"Vzz_1e21_V_per_m2": 5.48, "asymmetry": 0.12, "Vzz_axis": "towards a neighbouring Ge", "isotope": "17O", "quadrupole_coupling_size_MHz": 3.39, "highest_NQR_line_MHz": 1.01}, "O2": {"Vzz_1e21_V_per_m2": 16.3, "asymmetry": 0.05, "Vzz_axis": "towards a neighbouring Se", "isotope": "17O", "quadrupole_coupling_size_MHz": 10.1, "highest_NQR_line_MHz": 3.02}}}, "ground_state": {"method": "r²SCAN", "program": "dft", "energy_above_hull_meV_per_atom": 0, "magnetic_order": "none"}, "notes_on_the_results": {"notes": ["By Löwdin's projections, O1's p orbital along the axis of Vzz holds 1.59 electrons, and the two across it 1.74 each on average; O2's p orbital along the axis of Vzz holds 1.38 electrons, and the two across it 1.81 each on average. These counts move charge from anions to cations, so they compare only between sites with like neighbours, and to about 0.03 electron. In our tests such counts followed large changes of a gradient, but not always those of about 10%.", "At Ag1, Ag2, Ge and Se, a coarser mesh of k-points may change the gradient by up to a quarter, or by 0.04 × 10²¹ V/m² where it is small.", "At Ge the asymmetry comes out as 0.00, and 73Ge's coupling and highest NQR line as 0.166 and 0.028 MHz. Only Vzz is given as a value, and it shows only that the gradient is near zero, since in a metal so small a one may be mostly the k-mesh's noise.", "Where the asymmetry is near 1, Vzz's sign and axis say little."]}, "run_times": {"this_property": ["r²SCAN single point with electric field gradients, 2 runs (32 atoms): 12 s (147 k-points) and 14 s (200 k-points) on 16 vCPUs (AMD EPYC).", "r²SCAN single point (32 atoms, 200 k-points): 24 s on 16 vCPUs (AMD EPYC).", "Together these used 13 vCPU-minutes."]}}